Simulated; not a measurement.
{"formula": "Ba3O2S", "space_group": "P-3m1", "property": "surface energy and band edges", "of": {"face": "(1 0 -1 1)", "termination": "half a plane of Ba, with O at 0.61 Å, Ba at 1.22 Å and S at 1.68 Å beneath it as cut"}, "method": {"name": "r²SCAN on a slab, with HSE06 for the band edges that are marked so", "program": "dft", "known_error": "In our tests on ten faces, ionisation energies were on average 0.4 eV off in HSE06 and 0.8 in r²SCAN, and up to 1.1 and 1.7 too low (MgO), and seven faces' affinities 0.3 and 0.4 eV off on average, and up to 0.9 and 1.2; the surface energy is untested."}, "notes": ["The band edges are the crystal's own, and leave out the face's states in the gap.", "The cut leaves half of one plane on each side, and a face that ends in a whole plane can have very different values.", "The cut breaks 11.3 Ba–O (2.82 Å) and 4.5 Ba–S (3.11 Å) bonds per nm², for the two new faces together.", "The slab is bare and stoichiometric. A learned potential (PET-OMat) chose its cut and starting positions, from which r²SCAN relaxed it, with its middle held. A reconstruction may have been missed.", "The remaining notes are on the crystal's structure and ground state.", "The gap in r²SCAN is typically 20 to 30% too narrow, by our tests."], "structure": {"cell": {"a": 4.107, "c": 10.147}, "sites": [["Ba", "1a", 0, 0, 0], ["Ba", "2d", "1/3", "2/3", 0.3024], ["O", "2d", "1/3", "2/3", 0.8487], ["S", "1b", 0, 0, 0.5]], "relaxed_in": "r²SCAN", "starting_structure": "a calculated one from the Open Quantum Materials Database", "slab": {"atoms": 84, "thickness_A": 23.5, "surface_cell": {"a": 8.21, "b": 10.95, "gamma": 79.2}}}, "values": {"surface_energy_J_per_m2": 0.44, "ionisation_energy_eV": 3.48, "electron_affinity_eV": 1.18, "ionisation_energy_hse06_eV": 3.86, "electron_affinity_hse06_eV": 0.89, "gap_at_face_eV": 2.06, "filled_surface_states_above_valence_top_eV": 0.25, "tensile_surface_stress_averaged_over_directions_N_per_m": 0.4, "outer_atoms_move_out_from_slab_middle_A": {"Ba": -0.31}}, "ground_state": {"method": "r²SCAN", "program": "dft", "energy_above_hull_meV_per_atom": 76, "magnetic_order": "none"}, "notes_on_the_results": {"notes": ["Another cut of this face gives 0.47 J/m²."]}, "run_times": {"this_property": ["The learned potential PET-OMat, first guess at the structure, which DFT may not use (6 atoms): 9 s on 4 vCPUs (AMD EPYC).", "The learned potential PET-OMat, screening and relaxations of candidate slabs, 3 runs (at most 128 atoms): from 57 s (1 face) to 3.5 min (13 faces) on 16 vCPUs (AMD EPYC), summing to 5.9 min.", "r²SCAN relaxation in a fixed cell, 10 runs (cell with vacuum): from 14 s (24 atoms, 8 k-points, 7 steps) to 1.7 min (84 atoms, 4 k-points, 8 steps) on 16 vCPUs, summing to 6.9 min.", "r²SCAN single point, 7 runs: from 6 s (6 atoms, 90 k-points) to 28 s (30 atoms, 10 k-points, cell with vacuum) on 4 vCPUs, summing to 1.7 min.", "r²SCAN single point, 10 runs (cell with vacuum): from 12 s (60 atoms, 4 k-points) to 1.7 min (84 atoms, 6 k-points) on 16 vCPUs, summing to 5.7 min.", "r²SCAN single point with band energies, 5 runs (cell with vacuum): from 36 s (36 atoms, 10 k-points, bands at 21 k-points) to 4.2 min (84 atoms, 6 k-points, bands at 17 k-points) on 16 vCPUs (Intel Xeon), summing to 11 min.", "r²SCAN single point with band energies, 2 runs (6 atoms, bands at 1 k-point): 5 s (72 k-points) and 5 s (50 k-points) on 4 vCPUs (AMD EPYC).", "HSE06 single point, 4 runs: from 9 s (6 atoms, 72 k-points) to 3.4 min (60 atoms, 4 k-points, cell with vacuum) on 16 vCPUs, summing to 5.6 min.", "Together these used 9.5 vCPU-hours.", "These runs were for 5 cuts of its faces together."]}}